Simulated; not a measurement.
{"material": "Os(0001) on VN(001) (rock salt structure)", "family": "metal films on conducting carbides and nitrides", "design": {"metal": "Os(0001)", "substrate": "VN(001)"}, "interface": "Os(0001) on VN(001) (rock salt structure)", "metal_structure": "hcp", "model": "A clean film on a clean face, at 0 K. It is strained to a common cell with at least six of its atoms to a layer, and never to a smaller one or a multiple of that, even where the two lattices match, so it usually meets the face at many different sites. The work of adhesion is the work to part them, or twice the metal's surface energy if that is less. The contact angle follows from it by the Young–Dupré equation.", "method": "r²SCAN+rVV10 with PAW at 450 eV, in the DFT code. The learned potential PET-MAD searched for the face's reconstruction and the film's placing, and DFT relaxed the lowest that it found, with the ceramic's lower half held and the film's outer layers rigid. There is no dipole correction. Each material's crystal and surface energy, and an insulator's band edges, were calculated once beforehand, and aren't among this design's timed runs.", "check_against_measurements": {"summary": "The work of adhesion was compared with published wetting, mostly read at second hand (Samsonov 1980, Xiao 1996, Nicholas 1998, Frage 2002, and others). Nearly all is of liquid drops, whose works were divided by 0.78, the median ratio of the liquids' measured tensions to the calculated surface energies. Only six pairs on these crystals were scored, too few for a verdict. Changes between Ag, Cu, Co and Ni on TiN were 0.89 J/m² off, against 1.68 for predicting none. The one change of substrate was 2.7 J/m² off, against a single doubtful angle for Co on ZrN, so the least change is supported only for a change of metal. On TiN and TiC, Ag, Cu, Co and Sn came out 0.5 to 1.2 J/m² too high. Pairs that reacted in the laboratory or were disputed were left out, though some are allowed here, such as Co on TiC. The angle was not scored, and the height is unchecked. Those six are all on the rock salt structure. Two that were found later, Cu on Mo₂C and Ag on Ti₂SnC, were missed by 0.1 and 0.2 J/m². The second was calculated to wet fully, so its value is just twice silver's surface energy. The other structures are unchecked, as are films of Sb, Bi and compounds.", "properties": {"work of adhesion": {"bar": "missed, with an error in a change of 1.30 J/m² where at most 0.45 was allowed, on 4 independent changes where 8 were needed", "least_change_taken_as_resolved": "1.5 J/m²"}}}, "work_of_adhesion_J_per_m2": 2.8, "work_to_part_J_per_m2": 2.8, "work_to_part_before_sides_relax_J_per_m2": 4.57, "work_to_part_by_PET_MAD_J_per_m2": 2.02, "given_back_as_sides_relax_J_per_m2": {"film": 0.33, "ceramic": 1.43}, "contact_angle_degrees": 103, "metal_surface_energy_J_per_m2": 3.64, "ceramic_surface_energy_mean_of_both_faces_J_per_m2": 1.33, "first_layer_above_highest_ceramic_atom_angstrom": 2.08, "first_layer_to_nearest_ceramic_atom": {"Os–V": {"least_angstrom": 2.36, "mean_angstrom": 2.62, "film_atoms": 14, "film_atoms_near_the_least": 11, "near_means_within_angstrom": 0.35}, "Os–N": {"least_angstrom": 2.07, "mean_angstrom": 2.67, "film_atoms": 14, "film_atoms_near_the_least": 5, "near_means_within_angstrom": 0.35}}, "in_the_top_angstrom_of_a_cell_of_the_bare_face": "1 N and 1 V", "area_angstrom2": 92.1, "film_principal_strains": [0.0599, -0.0383], "angle_as_laid_between_film_shortest_in_plane_bond_and_face_shortest_repeat_degrees": 13.0, "k_mesh": [3, 3, 1], "structure_relaxed_by_PET_MAD": {"cell_angstrom": [[2.894, 8.682, 0.0], [-8.682, 5.788, 0.0], [0.0, 0.0, 26.175]], "elements": ["V", "V", "V", "V", "V", "V", "V", "V", "V", "V", "V", "N", "N", "N", "N", "N", "N", "N", "N", "N", "N", "N", "V", "V", "V", "V", "V", "V", "V", "V", "V", "V", "V", "N", "N", "N", "N", "N", "N", "N", "N", "N", "N", "N", "V", "V", "V", "V", "V", "V", "V", "V", "V", "V", "V", "N", "N", "N", "N", "N", "N", "N", "N", "N", "N", "N", "V", "V", "V", "V", "V", "V", "V", "V", "V", "V", "V", "N", "N", "N", "N", "N", "N", "N", "N", "N", "N", "N", "Os", "Os", "Os", "Os", "Os", "Os", "Os", "Os", "Os", "Os", "Os", "Os", "Os", "Os", "Os", "Os", "Os", "Os", "Os", "Os", "Os", "Os", "Os", "Os", "Os", "Os", "Os", "Os", "Os", "Os", "Os", "Os", "Os", "Os", "Os", "Os", "Os", "Os", "Os", "Os", "Os", "Os", "Os", "Os", "Os", "Os", "Os", "Os", "Os", "Os", "Os", "Os", "Os", "Os", "Os", "Os"], "positions_angstrom": [[-4.327, 7.233, 5.735], [-4.327, 10.127, 5.735], [-4.327, 13.021, 5.735], [-1.433, 4.339, 5.735], [-1.433, 7.233, 5.735], [-1.433, 10.127, 5.735], [-4.327, 4.339, 5.735], [-7.221, 7.233, 5.735], [-7.221, 10.127, 5.735], [1.461, 7.233, 5.735], [-1.433, 1.445, 5.735], [-5.777, 8.681, 5.5], [-5.777, 11.575, 5.5], [-8.671, 5.787, 5.5], [-2.883, 5.787, 5.5], [-2.883, 8.681, 5.5], [-2.883, 11.575, 5.5], [-5.777, 5.787, 5.5], [0.011, 2.893, 5.5], [0.011, 5.787, 5.5], [0.011, 8.681, 5.5], [-2.883, 2.893, 5.5], [-5.788, 5.788, 7.63], [-5.788, 8.682, 7.63], [-5.788, 11.576, 7.63], [-2.894, 2.894, 7.63], [-2.894, 5.788, 7.63], [-2.894, 8.682, 7.63], [-2.894, 11.576, 7.63], [0.0, 0.0, 7.63], [0.0, 2.894, 7.63], [0.0, 5.788, 7.63], [0.0, 8.682, 7.63], [-4.341, 7.235, 7.63], [-4.341, 10.129, 7.63], [-4.341, 13.023, 7.63], [-1.447, 4.341, 7.63], [-1.447, 7.235, 7.63], [-1.447, 10.129, 7.63], [-4.341, 4.341, 7.63], [-7.235, 7.235, 7.63], [1.447, 4.341, 7.63], [1.447, 7.235, 7.63], [-1.447, 1.447, 7.63], [-4.327, 7.088, 9.71], [-4.253, 10.135, 9.908], [-4.478, 13.039, 9.616], [-1.523, 4.31, 9.755], [-1.383, 7.307, 9.947], [-1.511, 10.075, 9.909], [-4.298, 4.402, 9.873], [-7.23, 7.327, 9.672], [1.464, 4.194, 9.66], [1.605, 7.204, 9.632], [-1.399, 1.524, 9.686], [-5.713, 8.675, 9.73], [-5.757, 11.517, 9.771], [0.003, 0.047, 9.729], [-2.828, 5.809, 9.695], [-2.893, 8.636, 9.714], [-2.89, 11.618, 9.739], [-5.826, 5.769, 9.754], [-0.016, 2.922, 9.696], [0.008, 5.801, 9.729], [0.014, 8.682, 9.75], [-2.952, 2.862, 9.71], [-5.832, 5.756, 11.969], [-5.852, 8.513, 11.866], [-5.789, 11.626, 12.03], [-2.875, 3.035, 11.736], [-3.004, 5.755, 11.719], [-2.92, 8.764, 11.748], [-2.807, 11.452, 11.734], [-8.766, 5.888, 12.043], [-0.034, 2.908, 12.163], [0.16, 5.697, 11.877], [0.087, 8.64, 11.888], [-4.354, 7.235, 11.666], [-4.336, 10.175, 11.955], [-4.396, 13.061, 11.868], [-1.408, 4.357, 11.654], [-1.418, 7.204, 11.883], [-1.4, 10.095, 11.964], [-4.405, 4.32, 11.938], [-7.295, 7.237, 11.641], [-7.225, 10.044, 11.599], [1.491, 7.245, 11.593], [-1.445, 1.527, 11.617], [1.18, 8.696, 14.268], [0.647, 11.383, 14.298], [-2.022, 12.468, 14.154], [-4.694, 13.362, 13.97], [2.715, 13.024, 14.282], [-0.001, 14.071, 14.338], [-2.689, 15.16, 14.296], [3.274, 10.298, 14.278], [2.058, 15.676, 13.877], [-0.628, 16.693, 14.269], [-3.374, 17.788, 14.264], [1.481, 18.414, 14.082], [-1.265, 19.339, 14.085], [4.669, 14.694, 14.258], [2.85, 8.784, 16.39], [2.224, 11.502, 16.407], [-0.495, 12.545, 16.376], [-3.193, 13.595, 16.316], [4.253, 13.211, 16.393], [1.586, 14.239, 16.378], [-1.089, 15.235, 16.41], [-3.821, 16.3, 16.39], [3.586, 15.898, 16.364], [0.974, 16.91, 16.314], [-1.719, 17.942, 16.332], [0.099, 9.882, 16.354], [-2.572, 10.929, 16.267], [-2.299, 20.608, 16.293], [1.232, 8.66, 18.52], [0.612, 11.348, 18.52], [-2.075, 12.381, 18.52], [-4.763, 13.415, 18.52], [2.679, 13.001, 18.52], [-0.008, 14.035, 18.52], [-2.696, 15.069, 18.52], [3.299, 10.314, 18.52], [2.059, 15.689, 18.52], [-0.628, 16.722, 18.52], [-3.316, 17.756, 18.52], [1.439, 18.376, 18.52], [-1.249, 19.41, 18.52], [4.746, 14.655, 18.52], [2.817, 8.867, 20.675], [2.197, 11.554, 20.675], [-0.491, 12.588, 20.675], [-3.178, 13.622, 20.675], [4.264, 13.208, 20.675], [1.577, 14.242, 20.675], [-1.111, 15.275, 20.675], [-3.798, 16.309, 20.675], [3.644, 15.895, 20.675], [0.956, 16.929, 20.675], [-1.731, 17.963, 20.675], [0.13, 9.901, 20.675], [-2.558, 10.934, 20.675], [-2.351, 20.65, 20.675]]}, "structure_relaxed_by_DFT": {"cell_angstrom": [[2.894, 8.682, 0.0], [-8.682, 5.788, 0.0], [0.0, 0.0, 26.175]], "elements": ["V", "V", "V", "V", "V", "V", "V", "V", "V", "V", "V", "N", "N", "N", "N", "N", "N", "N", "N", "N", "N", "N", "V", "V", "V", "V", "V", "V", "V", "V", "V", "V", "V", "N", "N", "N", "N", "N", "N", "N", "N", "N", "N", "N", "V", "V", "V", "V", "V", "V", "V", "V", "V", "V", "V", "N", "N", "N", "N", "N", "N", "N", "N", "N", "N", "N", "V", "V", "V", "V", "V", "V", "V", "V", "V", "V", "V", "N", "N", "N", "N", "N", "N", "N", "N", "N", "N", "N", "Os", "Os", "Os", "Os", "Os", "Os", "Os", "Os", "Os", "Os", "Os", "Os", "Os", "Os", "Os", "Os", "Os", "Os", "Os", "Os", "Os", "Os", "Os", "Os", "Os", "Os", "Os", "Os", "Os", "Os", "Os", "Os", "Os", "Os", "Os", "Os", "Os", "Os", "Os", "Os", "Os", "Os", "Os", "Os", "Os", "Os", "Os", "Os", "Os", "Os", "Os", "Os", "Os", "Os", "Os", "Os"], "positions_angstrom": [[-4.327, 7.233, 5.735], [-4.327, 10.127, 5.735], [-4.327, 13.021, 5.735], [-1.433, 4.339, 5.735], [-1.433, 7.233, 5.735], [-1.433, 10.127, 5.735], [-4.327, 4.339, 5.735], [-7.221, 7.233, 5.735], [-7.221, 10.127, 5.735], [1.461, 7.233, 5.735], [-1.433, 1.445, 5.735], [-5.777, 8.681, 5.5], [-5.777, 11.575, 5.5], [-8.671, 5.787, 5.5], [-2.883, 5.787, 5.5], [-2.883, 8.681, 5.5], [-2.883, 11.575, 5.5], [-5.777, 5.787, 5.5], [0.011, 2.893, 5.5], [0.011, 5.787, 5.5], [0.011, 8.681, 5.5], [-2.883, 2.893, 5.5], [-5.788, 5.788, 7.63], [-5.788, 8.682, 7.63], [-5.788, 11.576, 7.63], [-2.894, 2.894, 7.63], [-2.894, 5.788, 7.63], [-2.894, 8.682, 7.63], [-2.894, 11.576, 7.63], [0.0, 0.0, 7.63], [0.0, 2.894, 7.63], [0.0, 5.788, 7.63], [0.0, 8.682, 7.63], [-4.341, 7.235, 7.63], [-4.341, 10.129, 7.63], [-4.341, 13.023, 7.63], [-1.447, 4.341, 7.63], [-1.447, 7.235, 7.63], [-1.447, 10.129, 7.63], [-4.341, 4.341, 7.63], [-7.235, 7.235, 7.63], [1.447, 4.341, 7.63], [1.447, 7.235, 7.63], [-1.447, 1.447, 7.63], [-4.285, 7.12, 9.719], [-4.234, 10.111, 9.843], [-4.483, 13.049, 9.692], [-1.593, 4.343, 9.708], [-1.346, 7.298, 9.968], [-1.534, 10.151, 9.893], [-4.283, 4.404, 9.864], [-7.197, 7.382, 9.638], [1.452, 4.217, 9.642], [1.492, 7.214, 9.612], [-1.398, 1.349, 9.666], [-5.704, 8.693, 9.715], [-5.773, 11.528, 9.727], [0.033, 0.031, 9.73], [-2.829, 5.836, 9.68], [-2.857, 8.632, 9.704], [-2.898, 11.658, 9.716], [-5.802, 5.789, 9.701], [-0.057, 2.9, 9.686], [-0.006, 5.796, 9.731], [-0.004, 8.695, 9.73], [-2.929, 2.851, 9.698], [-5.823, 5.787, 11.77], [-5.761, 8.6, 12.018], [-5.852, 11.635, 11.918], [-2.919, 2.961, 11.752], [-3.039, 5.642, 11.703], [-2.978, 8.776, 11.703], [-2.789, 11.413, 11.685], [-8.74, 5.912, 12.037], [-0.025, 2.926, 12.083], [0.141, 5.714, 11.92], [0.144, 8.666, 11.886], [-4.327, 7.205, 11.646], [-4.363, 10.201, 11.939], [-4.411, 13.087, 11.842], [-1.426, 4.35, 11.616], [-1.408, 7.192, 11.894], [-1.407, 10.035, 11.965], [-4.455, 4.282, 11.997], [-7.261, 7.275, 11.583], [-7.219, 10.043, 11.564], [1.487, 7.275, 11.553], [-1.434, 1.517, 11.591], [1.162, 8.731, 14.223], [0.628, 11.431, 14.244], [-2.041, 12.512, 14.129], [-4.667, 13.374, 13.943], [2.722, 13.03, 14.235], [-0.011, 14.109, 14.306], [-2.723, 15.187, 14.269], [3.226, 10.344, 14.232], [2.031, 15.699, 13.885], [-0.658, 16.722, 14.226], [-3.414, 17.8, 14.259], [1.475, 18.421, 14.084], [-1.321, 19.386, 14.071], [4.661, 14.692, 14.197], [2.827, 8.83, 16.336], [2.183, 11.544, 16.356], [-0.503, 12.578, 16.32], [-3.215, 13.627, 16.269], [4.229, 13.245, 16.351], [1.576, 14.261, 16.331], [-1.119, 15.278, 16.351], [-3.842, 16.322, 16.34], [3.595, 15.928, 16.298], [0.941, 16.946, 16.286], [-1.741, 17.98, 16.287], [0.086, 9.918, 16.302], [-2.593, 10.958, 16.236], [-2.347, 20.657, 16.257], [1.211, 8.702, 18.434], [0.591, 11.389, 18.434], [-2.096, 12.423, 18.434], [-4.784, 13.456, 18.434], [2.658, 13.043, 18.434], [-0.029, 14.077, 18.434], [-2.716, 15.11, 18.434], [3.278, 10.356, 18.434], [2.038, 15.73, 18.434], [-0.649, 16.764, 18.434], [-3.337, 17.797, 18.434], [1.418, 18.418, 18.434], [-1.27, 19.451, 18.434], [4.725, 14.697, 18.434], [2.796, 8.909, 20.59], [2.176, 11.596, 20.59], [-0.511, 12.63, 20.59], [-3.199, 13.663, 20.59], [4.243, 13.25, 20.59], [1.556, 14.283, 20.59], [-1.132, 15.317, 20.59], [-3.819, 16.35, 20.59], [3.623, 15.937, 20.59], [0.936, 16.971, 20.59], [-1.752, 18.004, 20.59], [0.109, 9.942, 20.59], [-2.579, 10.976, 20.59], [-2.372, 20.692, 20.59]]}, "notes_on_the_results": {"warnings": ["The ceramic itself would cleave for less than the work of adhesion, at 2.65 J/m²."]}, "run_times": ["search of a film's placings with PET-MAD (144 atoms): 235 s on 16 vCPUs (AMD EPYC).", "r²SCAN+rVV10 relaxation of a slab, 6 runs (56 to 144 atoms): 53 to 1,016 s each on 16 vCPUs (AMD EPYC)."]}